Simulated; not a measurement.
{"formula": "Cs2NaInP2", "space_group": "Ibam", "property": "band gap", "method": {"name": "HSE06, without phonons or spin–orbit coupling, but for the values that name the coupling", "program": "dft", "known_error": "In our tests on 150 semiconductors to which it gave 1 to 4 eV, HSE06 missed the measured gap by 0.3 eV on average, and was up to about 1 eV too narrow in ionic ones."}, "notes": ["Coordinates of k are in the reciprocal axes of the conventional cell."], "values": {"band_gap_eV": 2.0, "gap_type": "indirect", "valence_top_at": "zone-boundary point k = (0, 1, 0)", "conduction_bottom_at": "Γ", "least_direct_gap_eV": 2.11, "least_direct_gap_at": "Γ", "band_gap_with_spin_orbit_eV": 1.99}, "structure": {"cell": {"a": 6.792, "b": 16.158, "c": 6.7}, "sites": [["Cs", "8j", 0.2297, 0.1769, 0], ["Na", "4a", 0, 0, 0.25], ["In", "4b", 0.5, 0, 0.25], ["P", "8j", 0.2139, 0.4114, 0]], "relaxed_in": "r²SCAN+rVV10", "starting_structure": "a calculated one, made by putting other elements into a structure from the Materials Project or the Crystallography Open Database and relaxing it with the learned potential PET-OMat"}, "ground_state": {"method": "r²SCAN+rVV10", "program": "dft", "energy_above_hull_meV_per_atom": 0, "band_gap_eV": 1.63, "magnetic_order": "none"}, "notes_on_the_results": {"notes": ["The gap with spin–orbit coupling is HSE06's, less the 0.01 eV that the coupling takes from the gap in r²SCAN on this structure."]}, "run_times": {"this_property": ["HSE06 single point with band energies (12 atoms, 32 k-points, bands at 8 k-points): 20 s on 16 vCPUs (Intel Xeon).", "r²SCAN single point, 2 runs (12 atoms): 10 s (32 k-points) and 29 s (120 k-points) on 4 vCPUs (Intel Xeon).", "r²SCAN single point with band energies (12 atoms, 32 k-points, bands at 60 k-points): 11 s on 16 vCPUs (Intel Xeon).", "r²SCAN single point with band energies, 2 runs (12 atoms, 32 k-points): 11 s (bands at 8 k-points) and 27 s (bands at 26 k-points) on 4 vCPUs (Intel Xeon).", "r²SCAN+SOC single point with band energies (12 atoms, 32 k-points, with a search for the band edges over many further k-points): 17 s on 16 vCPUs (Intel Xeon).", "Together these used 18 vCPU-minutes.", "Of these, the runs added for a study of the band edges with spin–orbit coupling (methods run: r²SCAN, r²SCAN+SOC) used 13 vCPU-minutes.", "A calculation may also rest on runs that weren't added for it."]}}